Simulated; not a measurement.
{"formula": "GdPt", "space_group": "Pnma", "property": "relaxed structure and ground state", "method": {"name": "PBE", "program": "dft", "in_general": "The crystal is relaxed with density functional theory in a plane-wave PAW code, using PBE, a GGA functional, with spin. DFT starts from a learned potential's guess (PET-MAD or PET-OMat) where that lies near the starting structure, and from the starting structure too where the guess goes far. A few collinear magnetic orders are tried wherever a moment survives, and the relaxation keeps the starting symmetry unless such an order lowers it. All this is at 0 K, for perfectly ordered crystals, without zero-point energy, spin–orbit coupling, a Hubbard U or long-range dispersion forces."}, "caution": "Some of these results are doubtful; see the notes after them.", "structure": {"cell": {"a": 7.155, "b": 4.547, "c": 5.64}, "sites": [["Gd", "4c", 0.1824, 0.25, 0.1414], ["Pt", "4c", 0.0437, 0.25, 0.6555]], "relaxed_in": "PBE", "starting_structure": "a measured one from the Crystallography Open Database", "before_relaxation": {"space_group": "Pnma", "cell": {"a": 7.164, "b": 4.458, "c": 5.574}, "sites": [["Gd", "4c", 0.185, 0.25, 0.144], ["Pt", "4c", 0.04, 0.25, 0.653]]}}, "values": {"volume_Å3_per_atom": 22.94, "density_g_per_cm3": 12.75, "formation_energy_eV_per_atom": -1.217, "band_gap_eV": 0.0, "magnetic_order": "antiferromagnetic", "net_spin_moment_μB_per_formula_unit": 0.0, "largest_atomic_spin_moment_μB": 6.95}, "measured": ["Measured at an unlisted temperature: a = 7.164 Å, b = 4.458 Å and c = 5.574 Å (Acta Crystallographica 14, 946, 1961; COD 2310168). The relaxed volume is 3.1% larger. In the measured cell, the relaxed fractional coordinates put every atom within 0.03 Å of its measured place."], "notes_on_the_results": {"notes": ["Relaxed GdPt: space group Pnma, 8 atoms in the primitive cell, 22.94 Å³ per atom, 12.75 g/cm³", "Neighbours: Gd has 7 Pt at 2.91 to 3.08 Å and 8 Gd (4 at 3.75, 2 at 3.78 and 2 at 3.81 Å). Pt has 7 Gd at 2.91 to 3.08 Å and 2 Pt at 2.94 Å.", "Formation energy: −1.217 eV per atom, from hcp Gd (space group P6_3/mmc, antiferromagnetic in PBE, unlike the real metal) and fcc Pt (space group Fm-3m).", "Magnetism: undecided, since the lowest states are too close to rank with confidence. One has a net moment of 7.1 μB per formula unit, and the results here are for another, which is antiferromagnetic, with no net moment. Spins are opposed in all of the Gd–Gd pairs at 3.75 Å and in none at 3.78 Å. The spins form alternating (010) layers, 2.3 Å apart. The moments within atomic spheres, whose radii are about 0.4 of each atom's shortest bond and so grow with it, are Gd ±6.95 μB.", "This is the lowest state found from 13 collinear starts. On the structure relaxed from parallel spins, rougher runs with fewer k-points give the states these energies in meV per Gd, by the share of Gd–Gd pairs that are opposed: this order (all at 3.75 Å, half at 3.81 Å and all at 5.34 Å), −0.3; all at 3.75 Å, half at 3.81 Å and none at 5.34 Å, −0.2; half at 3.75 Å, 3/4 at 3.81 Å and half at 5.34 Å, −0.1; parallel, 0. With each relaxed and with the full k-points, this state lies 1.7 meV per Gd below parallel spins. The list leaves out further states, from +0.5 up.", "Band gap (PBE): none, so it is a metal. The density of states at the Fermi level, averaged over about 0.1 eV, is 0.65 per eV per atom."]}, "run_times": {"this_calculation": ["PBE single point, 9 runs (8 atoms, spin-polarised): from 10 s (48 k-points) to 54 s (480 k-points) on 4 vCPUs, summing to 3.7 min.", "PBE single point, 9 runs (spin-polarised): from 10 s to 49 s (both of those: 16 atoms, 96 k-points, light settings) on 16 vCPUs, summing to 2.9 min.", "PBE relaxation, 2 runs (8 atoms, spin-polarised, 5 steps): 14 s (200 k-points) and 31 s (480 k-points) on 16 vCPUs.", "PBE single point with band energies (8 atoms, 480 k-points, bands at 220 k-points, spin-polarised): 34 s on 16 vCPUs (AMD EPYC).", "Together these used 81 vCPU-minutes."]}}